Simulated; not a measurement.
{"formula": "Y4Mg7Ge6", "space_group": "C2/m", "property": "relaxed structure and formation energy", "method": {"name": "r²SCAN", "program": "dft", "known_error": "On alloys and other crystals with few anions or none in our tests, it missed measured formation enthalpies by 0.05 eV per atom and volumes by 1.5% on average. Its competing phases and elements may have used any of our builds. Put on one zero, their energies agreed within 0.13 meV per atom in nine of ten, but about one magnetic run in fifty ended in another state."}, "notes": ["A learned potential took the relaxation's first steps, and DFT finished it. No distortion of lower symmetry was looked for, except any that an order of spins or orbitals brings, so the crystal may be unstable against one.", "The hull is built from a list of measured and predicted phases of these elements, in the same method. Most of those were relaxed by a learned potential and then loosely by DFT, which in a few left the potential's cell as it was.", "In our tests the cohesive energies of 22 transition metals missed by 0.4 eV per atom on average, and a compound carries its elements' errors in proportion.", "The states at the Fermi level are averaged over about 0.1 eV.", "A label such as Y1 counts that element's sites, in the structure's order.", "The formation energy is relative to hcp Y (ferromagnetic in r²SCAN, unlike the real metal; the moments lower that metal by about 40 meV per Y atom), hcp Mg and diamond Ge.", "Our list of phases has no other structure of this formula, so none was compared."], "caution": "Some of these results are doubtful; see the notes after them.", "values": {"formation_energy_eV_per_atom": -0.617, "energy_above_hull_meV_per_atom": 32, "cohesive_energy_eV_per_atom": 3.66, "band_gap_eV": 0.0, "states_at_fermi_level_per_eV_per_atom": 0.31, "unenhanced_sommerfeld_coefficient_mJ_per_K2_per_mol_of_atoms": 0.73, "density_g_per_cm3": 4.32, "volume_Å3_per_atom": 21.73, "magnetic_order": "ferromagnetic", "kind_of_order_is_decided_in_this_method": false, "net_moment_μB_per_formula_unit": 0.73, "dimensions_of_bonding": 3, "is_polar": false, "nearest_neighbours_Å": {"Mg–Ge": 2.59, "Y–Ge": 2.99}, "neighbours": {"Y1": "6 Ge at 2.99 to 3.38 Å and 8 Mg at 3.43 to 3.68 Å", "Y2": "5 Ge (2 at 3.04, 2 at 3.09 and 1 at 3.11 Å), 7 Mg at 3.28 to 3.41 Å and 2 Y at 3.79 Å", "Mg1": "4 Ge at 2.88 Å, 4 Mg at 2.95 Å and 4 Y (2 at 3.28 and 2 at 3.54 Å)", "Mg2": "4 Ge (2 at 2.59, 1 at 2.70 and 1 at 2.89 Å), 2 Mg at 3.20 Å and 3 Y (2 at 3.29 and 1 at 3.43 Å)", "Mg3": "4 Ge (2 at 2.69, 1 at 2.74 and 1 at 2.78 Å), 3 Mg (2 at 2.95 and 1 at 3.01 Å) and 3 Y (2 at 3.40 and 1 at 3.41 Å)", "Mg4": "4 Ge (1 at 2.65, 2 at 2.83 and 1 at 2.85 Å), 4 Mg (1 at 2.96, 1 at 3.01 and 2 at 3.20 Å) and 3 Y (1 at 3.31 and 2 at 3.67 Å)", "Ge1 and Ge3": "5 Mg at 2.69 to 2.89 Å and 4 Y at 3.04 to 3.38 Å", "Ge2": "4 Mg (2 at 2.59, 1 at 2.65 and 1 at 2.85 Å) and 3 Y (2 at 2.99 and 1 at 3.05 Å)"}, "shortest_distances_of_other_pairs_Å": {"Ge–Ge": 3.8}, "lowest_mixture_of_other_formulas": [{"formula": "Mg2Ge", "space_group": "Fm-3m", "share_of_atoms": 0.353, "formation_energy_eV_per_atom": -0.351, "structure_is_from": "the Materials Project"}, {"formula": "YMgGe", "space_group": "I4/mmm", "share_of_atoms": 0.353, "formation_energy_eV_per_atom": -0.754, "structure_is_by_analogy": true}, {"formula": "Y2MgGe2", "space_group": "P4/mbm", "share_of_atoms": 0.294, "formation_energy_eV_per_atom": -0.88, "structure_is_from": "the Materials Project"}], "energy_above_that_mixture_meV_per_atom": 32}, "structure": {"cell": {"a": 16.334, "b": 4.337, "c": 12.309, "beta": 122.06}, "sites": [["Y", "4i", 0.1314, 0, 0.3395], ["Y", "4i", 0.2326, 0, 0.1126], ["Mg", "2a", 0, 0, 0], ["Mg", "4i", 0.19, 0, 0.6517], ["Mg", "4i", 0.4365, 0, 0.1014], ["Mg", "4i", 0.4585, 0, 0.3598], ["Ge", "4i", 0.112, 0, 0.8149], ["Ge", "4i", 0.3515, 0, 0.482], ["Ge", "4i", 0.3774, 0, 0.8443]], "relaxed_in": "r²SCAN", "before_relaxation": {"source": "a guess, made by putting other elements into another crystal's structure, and relaxing or resizing it with learned potentials", "space_group": "C2/m", "cell": {"a": 16.329, "b": 4.334, "c": 12.331, "beta": 122.16}, "sites": [["Y", "4i", 0.1325, 0, 0.339], ["Y", "4i", 0.2331, 0, 0.1131], ["Mg", "2a", 0, 0, 0], ["Mg", "4i", 0.1872, 0, 0.65], ["Mg", "4i", 0.439, 0, 0.1042], ["Mg", "4i", 0.4593, 0, 0.3603], ["Ge", "4i", 0.114, 0, 0.8189], ["Ge", "4i", 0.3517, 0, 0.4818], ["Ge", "4i", 0.3765, 0, 0.8453]]}}, "notes_on_the_results": {"notes": ["The relaxed crystal is itself among the listed phases, one built by analogy with a form of Sm₄Mg₇Ge₆.", "The magnetic order is undecided, since the lowest states are too close to rank with confidence. DFT often gives a metal weak moments that the real one lacks, so this one's may not be real."]}, "run_times": {"relaxation_and_ground_state": ["The learned potential PET-MAD, first guess at the structure, which DFT may not use (17 atoms): 11 s on 4 vCPUs (AMD EPYC).", "r²SCAN single point (17 atoms, 36 k-points, spin-polarised): 28 s on 4 vCPUs (AMD EPYC).", "r²SCAN single point, 14 runs: from 8 s (17 atoms, 108 k-points, light settings) to 2.6 min (34 atoms, 72 k-points, spin-polarised, light settings) on 16 vCPUs (AMD EPYC), summing to 10 min.", "r²SCAN relaxation (17 atoms, 108 k-points, spin-polarised, 5 steps): 26 s on 16 vCPUs (AMD EPYC).", "r²SCAN single point with band energies (17 atoms, 240 k-points, bands at 180 k-points, spin-polarised): 67 s on 16 vCPUs (AMD EPYC).", "Together these used 3.1 vCPU-hours."]}}